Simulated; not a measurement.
{"film": "amorphous In–Ga oxide (In:Ga = 1:5)", "defect": "one H in an oxygen vacancy", "method": "Plane-wave PAW DFT in VASP 6.6.1, with the potentials In_d, Ga_d_GW, Zn, O and H, at 450 eV, in a periodic amorphous cell of about 72 metal atoms, made self-consistent at the one k-point (¼, ¼, ¼). Each run begins with a rough one in PBEsol, which in a charged cell gives a BRMIX warning, as it starts from neutral atoms. Every run is a single point at a structure that r²SCAN relaxed in our DFT code, in a cell that a learned potential had quenched. A defect's structure is a minimum from a search about one site. It needn't be the lowest there, nor its charge the stable one. The cell has one defect for about 100 O, and a uniform background cancels any charge. Its O are matched to the perfect film's by the least movement, which also names any vacant site, and a distance from the defect is from the nearest of that site and its H. r²SCAN and LAK are meta-GGAs, and HSE06 is a screened hybrid. A hyperfine coupling, as ESR or ENDOR sees it, is between the cell's one unpaired electron and a nucleus, with the atoms at rest, scalar relativity and no spin–orbit coupling. It has an isotropic (Fermi contact) part and a dipolar one, and its principal values include both. The core's polarisation is included for O, and left out for the metals. The nuclear g-factors are 5.586 for ¹H, −0.758 for ¹⁷O, 1.231 for ¹¹⁵In, 1.344 for ⁶⁹Ga and 0.350 for ⁶⁷Zn, from PySCF's table. An atom's spin is that within its own sphere, so the atoms' spins add up to less than one, and H's small sphere holds only about 37% of a neutral H atom's. The spread is the share of the atoms over which the spin lies, by the participation ratio of their spins' sizes. The pattern's standard deviation is that in field of all the ESR lines together, resolved splittings included, from the couplings of all the cell's In, Ga and H, taken as those isotopes, over all directions, at a g of 2 and in a much greater field. It isn't one line's width, and where one nucleus gives most of it, ESR may see separate lines. In, Ga and Zn count as bonded to O within 2.65, 2.35 and 2.5 Å, and to H within 2.45, 2.2 and 2.25, and H to O within 1.3.", "film's_making": "The film is modelled by 8 cubic, periodic and stoichiometric cells of 180 atoms, with no surface and no hydrogen of their own. A learned potential cooled each from a melt, at 10 K/ps from 1,900 to 700 K, at no pressure. r²SCAN relaxed the cells to zero pressure, though a cube keeps a shear stress of about 1 GPa, and aged them: it put a vacancy (neutral, and +2) or a proton at each O, or a hydride beside each metal atom, relaxed, undid that and relaxed again, and kept any form that was over 0.04 eV lower with no O–O or metal–metal bond. A wider search can still find lower ones. A sputtered or ALD film isn't made so, and its structure may differ.", "known_errors": "Such a form is almost never the stable one, and many sites have none. Of about 2,100, 99% lay over the mean of the two neighbouring charges in HSE06, and a neutral H atom by 1.7 to 3.2 eV. In eight small radicals in r²SCAN, each element's largest principal values were on average within 3% of those of PySCF with all electrons. In another, whose spin lies in a p orbital of O, r²SCAN's isotropic part there was 50% too large, and HSE06's 4%. At a Zn with spin in its d shell, the core's term that is left out can exceed the isotropic coupling. In six defects' cells in r²SCAN, four k-points moved the largest isotropic coupling by at most 3%, though in three the gap closed, so a larger cell, which wasn't tried, might not hold the electron so. LAK's and HSE06's values are at r²SCAN's structure, and would differ at their own. No second code has repeated a film.", "lab_check": "Against the largest principal values at ten nuclei, of interstitial Zn in ZnSe, H in CaF₂, muonium in MgO and the radicals ZnH, GaO and InO, HSE06's median miss was 5%, with eight within 30%, which passes our bars of 15% and three quarters. r²SCAN's was 5%, and LAK's 6%. But the only Ga and In among them, in GaO and InO, were 46 and 68% too small in HSE06, 30 and 44% in r²SCAN, and 10 and 12% in LAK. We found no measured coupling of a vacancy, or in a film.", "series": "Hyperfine couplings: single H atoms in oxygen vacancies in amorphous In–Ga oxide (In:Ga = 1:5)", "cell": {"name": "cell 3, site 95", "atoms_with_no_defect": "In12 Ga60 O108", "side_Å": 13.06, "film's_density_g/cm³": 5.5}, "charge": "0", "hydrogen_is": "H on metal", "metals_about_the_vacant_site_in_the_perfect_film": "Ga3", "atoms_within_4_Å_of_the_defect_or_described_below,_by_their_numbers_in_this_cell,_xyz_in_Å": "the vacant site: -0.31 -0.47 0.03; H 179: 0.00 0.00 0.00; Ga 39: -1.29 0.92 -0.51; Ga 30: 1.12 -0.87 1.06; O 99: -0.10 -2.54 0.80; O 86: -2.43 -0.73 0.64; Ga 22: -1.77 -2.36 0.14; O 114: 2.36 0.59 1.28; O 147: -0.47 2.06 -1.78; O 79: -1.77 2.10 0.85; O 173: 2.48 -1.51 -0.04; O 139: 1.49 -0.11 -2.50; O 104: 0.69 -1.19 2.82; O 128: -2.64 0.52 -1.82; O 124: -2.01 -2.54 -1.68; O 120: 1.05 3.07 0.36; Ga 41: 2.09 -2.00 -1.82; Ga 68: -0.37 -2.76 2.64; Ga 47: 1.94 2.29 1.76; O 172: 0.68 -3.07 -2.08; Ga 54: 1.16 2.95 -1.50; Ga 20: -0.58 3.51 1.37; Ga 23: 3.88 -0.08 0.33; Ga 55: -3.83 -0.32 1.80; O 161: 0.49 2.75 2.81; Ga 71: -0.76 -2.91 -3.07; In 5: -3.15 -4.50 1.66; Ga 29: -2.93 -1.84 4.42; Ga 13: -3.60 6.49 -1.42; O 94: -2.61 -5.80 0.10; O 126: -2.16 -2.83 3.05", "about_this_form": ["A wider search in r²SCAN has since found a lower form at this site and charge."], "electrons": "one more than O²⁻, OH⁻, H⁻ and H₂ need", "spin's_spread": {"r²SCAN": 0.046, "LAK": 0.046, "HSE06": 0.042}, "atom_with_the_most_spin_in_its_sphere": {"r²SCAN": "Ga 22", "LAK": "Ga 22", "HSE06": "Ga 22"}, "nuclei,_which_are_any_H_and_the_atoms_with_the_most_spin_or_contact_density": [{"nucleus": "¹H of atom 179", "neighbours_(and_how_many_O_each_metal_has)": "Ga at 1.66 Å (4 O), Ga at 1.77 Å (4 O); nearest O at 2.62 and 2.66 Å", "spin_in_s,_p_and_d": {"r²SCAN": "0.002 0.000 0.000", "LAK": "0.001 0.000 0.000", "HSE06": "0.001 0.000 0.000"}, "isotropic_coupling_MHz": {"r²SCAN": 6.3, "LAK": 5.7, "HSE06": 5.2}, "principal_values_MHz": {"r²SCAN": [5.2, 5.7, 7.9], "LAK": [4.6, 5.1, 7.4], "HSE06": [4.1, 4.6, 6.9]}}, {"nucleus": "⁶⁹Ga of atom 22", "neighbours": "O at 1.80, 1.83 and 1.85 Å; nearest metal Ga at 2.89 Å", "from_the_defect_Å": 2.4, "in_the_perfect_film": "O at 1.85, 1.85, 1.92, 2.02 and 2.04 Å; nearest metal Ga at 3.03 Å", "moved_from_there_Å": 0.8, "spin_in_s,_p_and_d": {"r²SCAN": "0.057 0.094 0.014", "LAK": "0.059 0.095 0.014", "HSE06": "0.058 0.096 0.016"}, "isotropic_coupling_MHz": {"r²SCAN": 1089, "LAK": 1113, "HSE06": 1079}, "principal_values_MHz": {"r²SCAN": [1024, 1026, 1218], "LAK": [1043, 1045, 1252], "HSE06": [1013, 1015, 1210]}}, {"nucleus": "¹¹⁵In of atom 5", "neighbours": "O at 2.06, 2.08, 2.11 and 2.39 Å; nearest metal Ga at 2.97 Å", "from_the_defect_Å": 5.2, "in_the_perfect_film": "O at 2.07, 2.10, 2.13, 2.24 and 2.30 Å; nearest metal Ga at 3.02 Å", "moved_from_there_Å": 0.16, "spin_in_s,_p_and_d": {"r²SCAN": "0.058 0.053 0.011", "LAK": "0.058 0.057 0.009", "HSE06": "0.066 0.054 0.012"}, "isotropic_coupling_MHz": {"r²SCAN": 1758, "LAK": 1647, "HSE06": 1829}, "principal_values_MHz": {"r²SCAN": [1692, 1701, 1881], "LAK": [1577, 1587, 1777], "HSE06": [1758, 1768, 1962]}}, {"nucleus": "¹⁷O of atom 94", "neighbours_(and_how_many_O_each_metal_has)": "Ga at 1.83 Å (4 O), Ga at 1.97 Å (5 O), In at 2.11 Å (4 O)", "from_the_defect_Å": 5.81, "in_the_perfect_film": "Ga at 1.83 Å (4 O), Ga at 1.94 Å (5 O), In at 2.10 Å (5 O)", "moved_from_there_Å": 0.05, "spin_in_s,_p_and_d": {"r²SCAN": "0.006 0.068 0.000", "LAK": "0.006 0.070 0.000", "HSE06": "0.006 0.065 0.000"}, "isotropic_coupling_MHz": {"r²SCAN": -52.1, "LAK": -54.1, "HSE06": -51.6}, "principal_values_MHz": {"r²SCAN": [-38.3, -38.7, -79.2], "LAK": [-41.1, -41.3, -79.8], "HSE06": [-38.1, -38.6, -78.0]}}, {"nucleus": "¹⁷O of atom 126", "neighbours_(and_how_many_O_each_metal_has)": "Ga at 1.84 Å (4 O), Ga at 1.86 Å (4 O), In at 2.39 Å (4 O)", "from_the_defect_Å": 4.26, "in_the_perfect_film": "Ga at 1.81 Å (4 O), Ga at 1.85 Å (4 O), In at 2.30 Å (5 O)", "moved_from_there_Å": 0.19, "spin_in_s,_p_and_d": {"r²SCAN": "0.010 0.050 0.000", "LAK": "0.010 0.051 0.000", "HSE06": "0.011 0.049 0.000"}, "isotropic_coupling_MHz": {"r²SCAN": -94, "LAK": -94, "HSE06": -96}, "principal_values_MHz": {"r²SCAN": [-84, -84, -114], "LAK": [-84, -84, -112], "HSE06": [-86, -86, -117]}}, {"nucleus": "⁶⁹Ga of atom 29", "neighbours": "O at 1.84, 1.86, 1.86 and 1.90 Å; nearest metal Ga at 3.04 Å", "from_the_defect_Å": 5.3, "in_the_perfect_film": "O at 1.81, 1.83, 1.84 and 1.90 Å; nearest metal Ga at 3.04 Å", "moved_from_there_Å": 0.15, "spin_in_s,_p_and_d": {"r²SCAN": "0.005 0.006 0.001", "LAK": "0.005 0.005 0.001", "HSE06": "0.005 0.006 0.001"}, "isotropic_coupling_MHz": {"r²SCAN": 100, "LAK": 92, "HSE06": 90}, "principal_values_MHz": {"r²SCAN": [96, 97, 108], "LAK": [88, 88, 101], "HSE06": [86, 87, 98]}}, {"nucleus": "⁶⁹Ga of atom 13", "neighbours": "O at 1.88, 1.93, 1.93, 1.97 and 2.10 Å; nearest metal In at 3.11 Å", "from_the_defect_Å": 7.08, "in_the_perfect_film": "O at 1.88, 1.91, 1.94, 1.95 and 2.04 Å; nearest metal Ga at 3.13 Å", "moved_from_there_Å": 0.03, "spin_in_s,_p_and_d": {"r²SCAN": "0.002 0.001 0.001", "LAK": "0.001 0.001 0.001", "HSE06": "0.001 0.001 0.001"}, "isotropic_coupling_MHz": {"r²SCAN": 32.1, "LAK": 26.1, "HSE06": 27.4}, "principal_values_MHz": {"r²SCAN": [30.4, 30.7, 35.1], "LAK": [24.4, 24.7, 29.2], "HSE06": [25.8, 26.0, 30.2]}}], "ESR_pattern's_standard_deviation_mT": {"whole": {"r²SCAN": 185.9, "LAK": 175.1, "HSE06": 192.9}, "without_the_nucleus_that_adds_most": {"r²SCAN": 44.0, "LAK": 44.9, "HSE06": 43.5}}, "run_times": ["r²SCAN single point with spin, and hyperfine couplings, in VASP (180 atoms): 1,626 s on 16 vCPUs (AMD EPYC).", "LAK single point with spin, and hyperfine couplings, in VASP (180 atoms): 2,335 s on 16 vCPUs (Intel Xeon).", "HSE06 single point with spin, and hyperfine couplings, in VASP (180 atoms): 4,159 s on 32 vCPUs (AMD EPYC)."]}